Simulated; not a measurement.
{"formula": "Nb4FeSi", "space_group": "P4/mcc", "property": "altermagnetism and spin splitting", "method": {"name": "r²SCAN", "program": "dft", "known_error": "Its classing of a given order agreed with a second analysis for all 137 antiferromagnets in our tests, so it is as sure as the calculated order and structure."}, "notes": ["The remaining notes are on the crystal's structure and ground state.", "A real form can lie above another if it is made at high pressure or temperature. DFT can also misrank two forms, as r²SCAN puts rutile above anatase, and hcp Co above bcc.", "r²SCAN puts the magnetic metals Cr, Fe and Co too low in energy beside many of their compounds, so one that has been made can seem unstable, most of all where that element is among its competing phases.", "r²SCAN can give a metal moments that are too large, or that the real one lacks, and can choose the wrong order."], "values": {"is_altermagnet": false, "largest_spin_moment_within_a_sphere_μB": 1.86}, "structure": {"cell": {"a": 6.243, "c": 4.981}, "sites": [["Nb", "8m", 0.1557, 0.3353, 0], ["Fe", "2a", 0, 0, 0.25], ["Si", "2c", 0.5, 0.5, 0.25]], "relaxed_in": "r²SCAN", "starting_structure": "a calculated one from the Materials Project"}, "ground_state": {"method": "r²SCAN", "program": "dft", "energy_above_hull_meV_per_atom": 79, "magnetic_order": "antiferromagnetic"}, "notes_on_the_results": {"notes": ["In the calculated order, spins are parallel out to 4.98 Å, and opposed in all of the Fe–Fe pairs at 6.24 Å and in all at 6.72 Å. The real crystal's pattern can be another.", "It isn't an altermagnet, since a translation takes one spin's atoms to the other's, which makes the two spins' bands the same at every k-point. None of the orders that were searched is one.", "The remaining notes are on the crystal's structure and ground state.", "Another structure of this formula, one from Alexandria in space group I422, lies 61 meV per atom below the crystal."]}}